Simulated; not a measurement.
{"formula": "TlCaCl3", "space_group": "Cmcm", "property": "spin–orbit splittings at the band edges", "method": {"name": "r²SCAN with spin–orbit coupling", "program": "dft", "known_error": "In our tests on 11 semiconductors with no atom heavier than tellurium, r²SCAN's split-off energies were typically 5% under the measured ones (in Carrier and Wei, arXiv:cond-mat/0403409), while its gaps are usually too narrow, and its spin splittings have had only one test against measurement (Sakano et al., arXiv:1205.3005)."}, "notes": ["The bands, and so the gap, were made self-consistent with spin–orbit coupling, with no atom moved.", "The crystal has an inversion, which with time reversal keeps every level twofold, so no band's spins are split.", "The ground state's gap with the coupling is from another run, whose band edges were sought in another way.", "Coordinates of k are in the reciprocal axes of the conventional cell.", "The remaining notes are on the crystal's structure and ground state.", "Without spin–orbit coupling, the gap in r²SCAN+rVV10 of a halide of Tl or Pb is typically about 10% too narrow.", "With spin–orbit coupling a gap in r²SCAN+rVV10 is usually too narrow, so it needn't be nearer the real one than the gap without."], "caution": "The crystal's structure or ground state is in some doubt; see the notes after the results.", "values": {"r²SCAN_gap_without_the_coupling_eV": 4.52, "r²SCAN_gap_with_the_coupling_eV": 4.19, "valence_top_at": "Γ", "conduction_bottom_at": "near k = (0.51, 0, 0.5)", "valence_spin_splitting_meV": 0, "valence_spin_splitting_coefficient_α_eV_Å": 0, "conduction_spin_splitting_meV": 0, "conduction_spin_splitting_coefficient_α_eV_Å": 0}, "structure": {"cell": {"a": 4.04, "b": 13.256, "c": 10.3}, "sites": [["Tl", "4c", 0, 0.2566, 0.25], ["Ca", "4a", 0, 0, 0], ["Cl", "4c", 0, 0.9382, 0.25], ["Cl", "8f", 0, 0.3652, 0.5457]], "relaxed_in": "r²SCAN+rVV10", "starting_structure": "a calculated one from the Materials Project"}, "ground_state": {"method": "r²SCAN+rVV10", "program": "dft", "energy_above_hull_meV_per_atom": 0, "magnetic_order": "none"}, "notes_on_the_results": {"notes": ["Without the coupling, neither edge is a threefold level that lies clear of the other bands, so no split-off energy is given.", "The remaining notes are on the crystal's structure and ground state.", "Learned potentials relaxed some other structures of this formula and put them higher, and DFT didn't calculate them, so one may still be lower."]}, "run_times": {"this_property": ["r²SCAN single point, 2 runs (10 atoms): 9 s (48 k-points) and 16 s (162 k-points) on 4 vCPUs (Intel Xeon).", "r²SCAN single point with band energies, 2 runs (10 atoms, 48 k-points): 13 s (bands at 23 k-points) and 17 s (bands at 51 k-points) on 4 vCPUs (Intel Xeon).", "r²SCAN+SOC single point with band energies (10 atoms, 48 k-points, with a search for the band edges over many further k-points): 10 s on 16 vCPUs (AMD EPYC).", "Together these used 6.3 vCPU-minutes."]}}